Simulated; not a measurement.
{"formula": "Fe3(PO4)2", "space_group": "P2_1/c", "property": "phonon spectrum", "method": {"name": "harmonic phonons by finite displacements in r²SCAN+U", "program": "The DFT code for the forces and phonopy 4.13 for the interpolation, with our own scripts for the force constants and sums", "known_error": "In our tests of r²SCAN on magnetic insulators, mostly with a U, the highest optical frequency at Γ, without any longitudinal shift, was typically 1% from the measured one and at worst 35% (17 crystals), and the entropy, which lacks the spins' part, up to 22% too low (4)."}, "notes": ["The force constants are from frozen waves at 8 distinct wavevectors, on a superlattice that is at least 9 Å across.", "Its magnetic state has less symmetry than its space group, as has any distortion that comes with it, which can split modes, and where it makes two kinds of one named point, the softer is listed.", "The LO–TO splitting is from Born charges and ε∞ found by perturbation theory with PBEsol+U, on the crystal as relaxed in PBEsol+U, with a U of 3.5 eV on Fe, so the longitudinal modes and the highest frequency are less sure than the rest.", "The optical frequencies at Γ are without the shift of the longitudinal modes.", "On a superlattice under 10 Å across the displacements may be off by 5% or more, since it has few of the long waves on which they rest.", "The sums over the modes are given whether or not the crystal survives to each temperature, and leave out anharmonicity, thermal expansion and the spins' part.", "The forces are those of its calculated ferrimagnetic order at 0 K.", "An instability between the calculated wavevectors could be missed, as could a weak one to a uniform strain.", "The Debye temperature is that of a Debye spectrum with the same mean frequency, and can lie far from the usual one, which rests on the sound waves.", "The dispersion's lines are in the reciprocal axes of the conventional cell, and run from Γ up to the wave that doubles the primitive cell. A point with * is interpolated, which is least sure for the lowest branches, and can make a real mode imaginary. At ζ = 0 the longitudinal modes have their shift for that direction. On a superlattice under 10 Å across, a low mode with * can be off by half or more, as one was in our test of HfVGe.", "Wavevectors q are in the reciprocal axes of the conventional cell.", "The remaining notes are on the crystal's structure and ground state.", "In our tests on oxides, the gap in r²SCAN with a U missed measured ones by 0.5 eV on average, and was about as often too wide as too narrow.", "r²SCAN+U can choose the wrong magnetic order, or give one to a crystal that really has none."], "caution": "The crystal's structure or ground state is in some doubt; see the notes after the results.", "structure": {"cell": {"a": 6.051, "b": 4.805, "c": 10.446, "beta": 90.87}, "sites": [["Fe", "2a", 0, 0, 0], ["Fe", "4e", 0.2645, 0.0166, 0.7175], ["P", "4e", 0.2382, 0.5654, 0.8992], ["O", "4e", 0.0286, 0.7104, 0.8375], ["O", "4e", 0.2204, 0.2472, 0.8968], ["O", "4e", 0.2479, 0.6817, 0.0362], ["O", "4e", 0.4282, 0.6723, 0.8166]], "relaxed_in": "r²SCAN+U (U = 2.5 eV on Fe)", "starting_structure": "a measured one from the Crystallography Open Database"}, "values": {"has_imaginary_modes": false, "highest_frequency_cm-1": 1139, "optical_frequencies_at_gamma_cm-1": [79, 100, 103, 111, 123, 136, 139, 141, 148, 156, 163, 170, 175, 176, 176, 190, 192, 206, 212, 219, 229, 229, 235, 245, 249, 250, 266, 266, 287, 288, 292, 301, 303, 311, 314, 320, 325, 336, 352, 394, 401, 427, 439, 456, 478, 495, 505, 516, 519, 542, 550, 566, 575, 593, 602, 608, 617, 622, 629, 906, 906, 920, 921, 958, 960, 966, 974, 1035, 1046, 1046, 1048, 1056, 1061, 1067, 1135], "highest_longitudinal_frequency_at_gamma_cm-1": 1138, "frequencies_at_zone_boundary_cm-1": {"q = (0, 0, 1/2)": [49, 49, 58, 58, 91, 91, 111, 111, 143, 143, 155, 155, 160, 160, 161, 161, 175, 175, 184, 184, 206, 206, 227, 227, 237, 237, 251, 251, 274, 274, 276, 276, 294, 294, 305, 305, 314, 314, 331, 331, 350, 350, 397, 397, 434, 434, 466, 466, 503, 503, 518, 518, 545, 545, 581, 581, 601, 601, 611, 611, 630, 630, 907, 907, 921, 921, 958, 958, 971, 971, 1040, 1040, 1053, 1053, 1064, 1064, 1134, 1134], "q = (1/2, 0, 0)": [64, 70, 91, 98, 101, 119, 120, 125, 135, 136, 141, 149, 171, 172, 182, 192, 195, 201, 203, 206, 210, 212, 219, 234, 239, 239, 245, 248, 251, 256, 262, 281, 285, 293, 294, 294, 309, 310, 314, 331, 342, 348, 400, 405, 425, 437, 473, 480, 483, 493, 523, 536, 541, 544, 569, 571, 597, 601, 614, 618, 627, 627, 907, 916, 928, 937, 961, 969, 983, 999, 1035, 1040, 1046, 1049, 1066, 1070, 1093, 1123], "q = (1/2, 0, 1/2)": [84, 84, 90, 90, 98, 98, 116, 116, 138, 138, 161, 161, 167, 167, 188, 188, 192, 192, 207, 207, 210, 210, 222, 222, 235, 235, 250, 250, 256, 256, 272, 272, 285, 285, 295, 295, 316, 316, 322, 322, 345, 345, 402, 402, 432, 432, 476, 476, 489, 489, 530, 530, 541, 541, 570, 570, 599, 599, 616, 616, 627, 627, 911, 911, 933, 933, 964, 964, 992, 992, 1036, 1036, 1047, 1047, 1064, 1064, 1114, 1114], "q = (0, 1/2, 0)": [90, 91, 102, 102, 113, 113, 120, 120, 135, 136, 145, 145, 159, 160, 173, 173, 193, 194, 199, 199, 204, 205, 210, 210, 215, 216, 234, 234, 259, 259, 274, 274, 283, 283, 290, 290, 304, 304, 320, 321, 335, 336, 414, 414, 448, 448, 483, 483, 512, 512, 532, 532, 542, 542, 563, 563, 584, 584, 617, 617, 634, 634, 910, 910, 916, 916, 968, 969, 970, 970, 1048, 1048, 1057, 1057, 1082, 1083, 1116, 1116], "q = (0, 1/2, 1/2)": [91, 91, 99, 99, 107, 107, 117, 117, 135, 135, 154, 154, 162, 162, 176, 176, 187, 187, 196, 196, 205, 205, 215, 215, 222, 222, 235, 235, 256, 256, 270, 270, 283, 283, 289, 289, 304, 304, 320, 320, 335, 335, 414, 414, 449, 449, 486, 486, 510, 510, 531, 531, 542, 542, 562, 562, 584, 584, 617, 617, 633, 633, 910, 910, 916, 916, 969, 969, 970, 970, 1051, 1051, 1058, 1058, 1072, 1072, 1120, 1120], "q = (1/2, 1/2, 1/2)": [99, 99, 122, 122, 126, 126, 142, 142, 150, 150, 156, 156, 167, 167, 180, 180, 181, 181, 197, 197, 204, 204, 210, 210, 227, 227, 248, 248, 258, 258, 265, 265, 272, 272, 285, 285, 310, 310, 320, 320, 325, 325, 421, 421, 441, 441, 492, 492, 514, 514, 532, 532, 534, 534, 562, 562, 584, 584, 618, 618, 625, 625, 914, 914, 924, 924, 972, 972, 985, 985, 1047, 1047, 1055, 1055, 1092, 1092, 1096, 1096], "q = (1/2, 1/2, 0)": [104, 104, 121, 121, 132, 132, 141, 142, 144, 144, 153, 153, 166, 166, 175, 175, 192, 192, 195, 195, 198, 199, 212, 213, 229, 229, 238, 238, 261, 261, 266, 266, 276, 276, 291, 291, 310, 310, 314, 314, 328, 328, 420, 420, 441, 441, 492, 492, 514, 514, 528, 529, 538, 538, 562, 562, 584, 584, 617, 617, 626, 626, 914, 914, 924, 924, 972, 972, 985, 986, 1041, 1041, 1072, 1072, 1077, 1077, 1100, 1101]}, "dispersion_cm-1": {"(ζ, 0, 0)": {"ζ = 0": [0, 0, 0, 79, 100, 103, 111, 123, 137, 139, 142, 148, 156, 163, 170, 176, 176, 176, 190, 199, 206, 212, 220, 229, 229, 235, 245, 249, 264, 266, 266, 287, 288, 293, 303, 309, 311, 314, 325, 330, 336, 377, 394, 401, 427, 441, 456, 478, 495, 506, 516, 538, 542, 550, 571, 575, 593, 602, 608, 617, 625, 629, 906, 920, 921, 932, 957, 966, 974, 996, 1035, 1046, 1049, 1054, 1061, 1067, 1088, 1135], "ζ = 1/4*": [39, 42, 85, 89, 100, 114, 125, 126, 128, 138, 142, 146, 156, 170, 174, 179, 187, 192, 197, 199, 207, 212, 222, 230, 231, 240, 244, 245, 256, 262, 265, 277, 290, 292, 298, 305, 310, 311, 323, 329, 343, 361, 397, 404, 426, 439, 464, 477, 493, 498, 517, 539, 543, 544, 570, 573, 596, 600, 611, 617, 626, 629, 905, 918, 926, 936, 960, 968, 978, 998, 1037, 1038, 1051, 1052, 1064, 1066, 1091, 1129], "ζ = 1/2": [64, 70, 91, 98, 101, 119, 120, 125, 135, 136, 141, 149, 171, 172, 182, 192, 195, 201, 203, 206, 210, 212, 219, 234, 239, 239, 245, 248, 251, 256, 262, 281, 285, 293, 294, 294, 309, 310, 314, 331, 342, 348, 400, 405, 425, 437, 473, 480, 483, 493, 523, 536, 541, 544, 569, 571, 597, 601, 614, 618, 627, 627, 907, 916, 928, 937, 961, 969, 983, 999, 1035, 1040, 1046, 1049, 1066, 1070, 1093, 1123]}, "(0, ζ, 0)": {"ζ = 0": [0, 0, 0, 79, 100, 103, 111, 123, 137, 139, 141, 148, 156, 163, 175, 175, 176, 176, 190, 192, 206, 212, 219, 229, 229, 235, 245, 249, 250, 266, 285, 288, 292, 300, 301, 303, 314, 320, 324, 336, 351, 352, 394, 401, 433, 439, 456, 478, 495, 505, 518, 519, 542, 550, 566, 576, 593, 608, 617, 622, 629, 636, 906, 906, 921, 921, 957, 960, 966, 984, 1035, 1046, 1046, 1056, 1061, 1067, 1123, 1138], "ζ = 1/4*": [48, 67, 80, 101, 104, 105, 119, 124, 130, 136, 146, 149, 158, 170, 175, 177, 183, 185, 186, 196, 199, 207, 213, 216, 224, 236, 240, 246, 251, 272, 281, 283, 284, 286, 295, 300, 301, 305, 309, 339, 342, 348, 404, 408, 440, 444, 470, 481, 507, 510, 520, 524, 543, 544, 563, 569, 590, 594, 617, 622, 631, 635, 906, 910, 916, 921, 961, 965, 969, 979, 1044, 1045, 1049, 1062, 1062, 1089, 1110, 1129], "ζ = 1/2": [90, 91, 102, 102, 113, 113, 120, 120, 135, 136, 145, 145, 159, 160, 173, 173, 193, 194, 199, 199, 204, 205, 210, 210, 215, 216, 234, 234, 259, 259, 274, 274, 283, 283, 290, 290, 304, 304, 320, 321, 335, 336, 414, 414, 448, 448, 483, 483, 512, 512, 532, 532, 542, 542, 563, 563, 584, 584, 617, 617, 634, 634, 910, 910, 916, 916, 968, 969, 970, 970, 1048, 1048, 1057, 1057, 1082, 1083, 1116, 1116]}, "(0, 0, ζ)": {"ζ = 0": [0, 0, 0, 79, 100, 103, 111, 123, 137, 139, 142, 148, 156, 163, 170, 175, 176, 176, 190, 195, 206, 212, 219, 229, 229, 235, 249, 249, 266, 266, 283, 287, 288, 293, 303, 311, 314, 319, 325, 335, 336, 360, 394, 401, 427, 441, 456, 478, 495, 508, 516, 519, 542, 550, 575, 588, 593, 602, 608, 617, 628, 629, 906, 908, 920, 921, 957, 960, 966, 974, 1035, 1046, 1049, 1056, 1061, 1067, 1126, 1135], "ζ = 1/4*": [25, 30, 46, 69, 86, 106, 109, 125, 139, 142, 143, 151, 155, 161, 168, 171, 175, 177, 186, 195, 201, 209, 223, 229, 232, 238, 250, 250, 268, 269, 280, 282, 291, 293, 303, 310, 312, 318, 327, 334, 341, 358, 395, 400, 430, 439, 459, 473, 498, 506, 517, 519, 543, 548, 577, 585, 597, 602, 608, 615, 629, 629, 906, 907, 921, 921, 958, 959, 968, 973, 1037, 1043, 1050, 1055, 1062, 1066, 1129, 1135], "ζ = 1/2": [49, 49, 58, 58, 91, 91, 111, 111, 143, 143, 155, 155, 160, 160, 161, 161, 175, 175, 184, 184, 206, 206, 227, 227, 237, 237, 251, 251, 274, 274, 276, 276, 294, 294, 305, 305, 314, 314, 331, 331, 350, 350, 397, 397, 434, 434, 466, 466, 503, 503, 518, 518, 545, 545, 581, 581, 601, 601, 611, 611, 630, 630, 907, 907, 921, 921, 958, 958, 971, 971, 1040, 1040, 1053, 1053, 1064, 1064, 1134, 1134]}}, "density_of_states": {"bin_width_cm-1": 100, "percent_of_modes": [4, 22, 20, 8, 8, 12, 5, 0, 0, 10, 8, 2]}, "mean_frequency_cm-1": 456, "mean_frequency_by_element_cm-1": {"Fe": 197, "P": 635, "O": 508}, "debye_temperature_of_the_mean_frequency_K": 874, "widest_gap_cm-1": 267, "branch_groups": [{"branches": 42, "range_cm-1": [0, 377], "kinetic_energy_percent": {"O": 48, "Fe": 42, "P": 10}}, {"branches": 4, "range_cm-1": [394, 449], "kinetic_energy_percent": {"O": 94}}, {"branches": 8, "range_cm-1": [456, 550], "kinetic_energy_percent": {"O": 86, "P": 12}}, {"branches": 8, "range_cm-1": [560, 636], "kinetic_energy_percent": {"O": 78, "P": 20}}, {"branches": 4, "range_cm-1": [903, 937], "kinetic_energy_percent": {"O": 81, "P": 19}}, {"branches": 4, "range_cm-1": [957, 1008], "kinetic_energy_percent": {"O": 79, "P": 21}}, {"branches": 8, "range_cm-1": [1034, 1139], "kinetic_energy_percent": {"O": 57, "P": 43}}], "zero_point_energy_meV_per_atom": 84.8, "vibrational_free_energy_meV_per_atom": {"50 K": 85, "100 K": 83, "200 K": 76, "298 K": 61, "600 K": -16, "1000 K": -170}, "vibrational_entropy_J_per_K_mol_atoms": {"50 K": 0.9, "100 K": 4.0, "200 K": 11.1, "298 K": 17.2, "600 K": 30.9, "1000 K": 42.6}, "isochoric_heat_capacity_J_per_K_mol_atoms": {"50 K": 2.3, "100 K": 7.1, "200 K": 13.4, "298 K": 17.0, "600 K": 21.9, "1000 K": 23.7}, "isochoric_specific_heat_at_298_K_J_per_g_K": 0.619, "mean_on_site_force_constant_N_per_m": {"Fe": 156, "P": 985, "O": 330}, "rms_displacement_along_one_axis_at_298_K_Å": {"Fe": 0.082, "P": 0.07, "O": 0.089}, "rms_displacement_along_one_axis_at_0_K_Å": {"Fe": 0.043, "P": 0.04, "O": 0.057}, "rms_displacement_by_axis_at_298_K_Å": {"Fe": {"a": 0.082, "b": 0.08, "c": 0.082}, "P": {"a": 0.072, "b": 0.066, "c": 0.071}, "O": {"a": 0.093, "b": 0.084, "c": 0.091}}}, "ground_state": {"method": "r²SCAN+U", "program": "dft", "energy_above_hull_meV_per_atom": 0, "magnetic_order": "ferrimagnetic", "kind_of_order_is_decided_in_this_method": false}, "notes_on_the_results": {"notes": ["The zone's boundary is listed only where a wave doubles the cell. The softest mode there has 48% of its kinetic energy on Fe, 34% on O and 17% on P, and moves the atoms mostly along a.", "The remaining notes are on the crystal's structure and ground state.", "The magnetic order is undecided, since the lowest states are too close to rank with confidence."]}, "run_times": {"this_property": ["r²SCAN+U single point, 352 runs (spin-polarised): from 36 s (26 atoms, 64 k-points) to 5.2 min (52 atoms, 32 k-points) on 16 vCPUs, summing to 9.2 h.", "PBEsol+U single point, 2 runs (26 atoms, 36 k-points, spin-polarised): 33 to 37 s each on 4 vCPUs (AMD EPYC).", "PBEsol+U single point (26 atoms, 120 k-points, spin-polarised): 62 s on 16 vCPUs (Intel Xeon).", "PBEsol+U search for the lowest filling of the orbitals (26 atoms, 8 k-points, spin-polarised, light settings): 38 s on 4 vCPUs (AMD EPYC).", "PBEsol+U relaxation (26 atoms, 36 k-points, spin-polarised, 6 steps): 22 s on 16 vCPUs (AMD EPYC).", "PBEsol+U single point with band energies, 2 runs (26 atoms, 120 k-points, spin-polarised): 28 s (bands at 5 k-points) and 47 s (bands at 92 k-points) on 16 vCPUs (AMD EPYC).", "PBEsol+U DFPT permittivity and Born charges with their ground state (26 atoms, 36 k-points, spin-polarised): 7.1 min on 16 vCPUs (AMD EPYC).", "phonopy, phonon spectrum and thermal properties from given force constants (26 atoms): 23 s on 4 vCPUs (Intel Xeon).", "phonopy, phonon density of states from given force constants (26 atoms): 7 s on 4 vCPUs (Intel Xeon).", "phonopy, phonon dispersion from given force constants (26 atoms): 2 s on 4 vCPUs (Intel Xeon).", "Together these used 149 vCPU-hours."]}}